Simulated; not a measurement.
{"formula": "RbLuS2", "space_group": "R-3m", "property": "band gap", "method": {"name": "HSE06, without phonons or spin–orbit coupling, but for the values that name the coupling", "program": "dft", "known_error": "In our tests on 150 semiconductors to which it gave 1 to 4 eV, HSE06 missed the measured gap by 0.3 eV on average, and was up to about 1 eV too narrow in ionic ones."}, "notes": ["HSE06's band edges were sought on its k-mesh, at points where the ground state's bands lie at or near their edges, and where its own levels pointed to a narrower gap. So a place that symmetry doesn't fix is usually taken from those bands, and is only rough.", "In our tests on 16 gaps under 4 eV, HSE06 with the coupling was 0.2 eV narrower than measured on average, and it can be 1 eV narrower in an ionic crystal.", "Coordinates of k are in the reciprocal axes of the conventional cell."], "values": {"band_gap_eV": 3.22, "gap_type": "indirect", "valence_top_at": "Γ", "conduction_bottom_at": "zone-boundary point k = (0, 0.5, 1)", "least_direct_gap_eV": 4.12, "least_direct_gap_at": "near k = (0, 0.37, 1.46)", "band_gap_with_spin_orbit_eV": 3.17}, "measured": ["The measured optical gap is 4 eV, at room temperature, from photoluminescence excitation spectra, on an Eu-doped single crystal, taken here to be of the form with space group R-3m (Jarý et al., Materials, 2015).", "A measured optical gap includes the effect of vibrations, which usually narrow it, by as much as 1 eV in the widest gaps. The exciton's binding lowers it too, and only some calculations include that. It can lie above a calculated one where the gap is indirect or forbidden, or where it is read from a Tauc plot, which depends on the kind of transition that is assumed.", "Measured on RbLuS2 (R-3m): band gap 4.0 eV (doped, band edge in photoluminescence excitation)."], "structure": {"cell": {"a": 3.951, "c": 22.792}, "sites": [["Rb", "3a", 0, 0, 0], ["Lu", "3b", 0, 0, 0.5], ["S", "6c", 0, 0, 0.2302]], "relaxed_in": "r²SCAN+rVV10", "starting_structure": "a measured one from the Crystallography Open Database"}, "ground_state": {"method": "r²SCAN+rVV10", "program": "dft", "energy_above_hull_meV_per_atom": 0, "band_gap_eV": 2.57, "magnetic_order": "none"}, "notes_on_the_results": {"notes": ["The gap with spin–orbit coupling is HSE06's, less the 0.05 eV that the coupling takes from the gap in r²SCAN on this structure."]}, "run_times": {"this_property": ["HSE06 single point with band energies (4 atoms, 100 k-points, bands at 2 k-points): 9 s on 16 vCPUs (AMD EPYC).", "r²SCAN single point, 2 runs (4 atoms): 5 s (100 k-points) and 6 s (400 k-points) on 4 vCPUs (AMD EPYC).", "r²SCAN single point with band energies, 2 runs (4 atoms, 100 k-points): 5 s (bands at 38 k-points) and 7 s (bands at 80 k-points) on 4 vCPUs (AMD EPYC).", "r²SCAN+SOC single point with band energies (4 atoms, 100 k-points, with a search for the band edges over many further k-points): 6 s on 16 vCPUs (AMD EPYC).", "Together these used 5.5 vCPU-minutes.", "Of these, the runs added for a study of the band edges with spin–orbit coupling (methods run: r²SCAN, r²SCAN+SOC) used 3.1 vCPU-minutes.", "A calculation may also rest on runs that weren't added for it."]}}